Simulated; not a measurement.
{"step": "Ni(CH2CHCH2)(Cp)* → Ni(CH2CHCH2)* + (Cp)*", "covered_by": "I*, 6 in the cell, or 5.2 a nm²", "abbreviations": {"Cp": "cyclopentadienyl, C5H5"}, "face": "NiSi₂(111)", "about": "Part of a network of reactions for the thermal atomic layer deposition of NiSi2 on itself. The slab was cut from the crystal at rev-vdW-DF2's lattice (a = 5.437 Å), and is 10.9 Å thick, with its lowest 50% of atoms held and Si outermost. In rev-vdW-DF2 it had the lowest surface energy of 18 endings of 9 low-index faces that aren't polar, each in its smallest cell, at chemical potentials midway between those of the film's equilibria with its two neighbouring solids. In rev-vdW-DF2's tests of this slab with Cl, CO and an adatom, a finer k-mesh than the energies' moved an energy of adsorption by up to 0.02 eV (2.5%), a wider cell (where the site was the same) by 0.009 eV (1.1%), and more held layers by 0.01 eV (1.2%), where the percentages are of those energies' mean size.", "method": "Plane-wave PAW DFT in our DFT code. rev-vdW-DF2 made the structures and vibrations, from starts that learned potentials proposed, and r²SCAN+rVV10, optB88-vdW and RPBE are single points on those structures. optB88-vdW is close kin to rev-vdW-DF2, so their agreement shows little. RPBE has no dispersion, so it binds large fragments too weakly, to the slab and to each other. A star marks what is adsorbed. Energies are electronic, with no zero-point energy unless they say so. PET-MAD ran with D3 dispersion. The slab is Ni36Si72, with its lowest 54 atoms held, in a cell of 1.15 nm² by 32.5 Å, with a dipole correction. Its k-mesh is 2×2 shifted for structures and 3×3 shifted for energies, which are extrapolated from a Gaussian smearing of 0.2 eV. Each energy had a search for lower electronic states. rev-vdW-DF2's also tested for a magnet, and the other methods have spin only where it found one. In a bond or a structure the slab's atoms are marked (s) and the layer's (l), and z is from the slab's highest atom under the layer alone. Atoms count as bonded within 1.22 times the sum of their covalent radii plus 0.1 Å, and hollows of different stacking aren't told apart. Wavenumbers are with the slab held still, so by the reduced mass the stretch of a bond to one of its atoms is too low, by up to about half where that atom is much the lighter. The layer is held still too, so the stretch of a heavy atom's bond to one of its light atoms can be several times too low. The layer's copies are spectators, and whatever the equation names is added to them. Every structure has that same count, which stay whole on the slab but are arranged anew, and its energy is taken against the layer alone, as its own search arranged it, which needn't be the lowest way. What is added can squeeze the spectators into the rest of a small cell, which can cost more than on a wide face at this coverage. Only a metal atom that is added, bare or in a complex, may bond to spectators, and not if one of its ligands is their like. Any other bond to one counts as another species, and so as another step. Whether such a layer would form, or last at a process's temperature, isn't tested here. Each reactant and product is at its lowest found, in a cell of its own with the whole layer. But Ni(CH2CHCH2)(Cp)* was sought by landing the free molecule, so a lower form may lie behind a barrier. A path may pass through such a form, and the values still count from the given one.", "the_layer_alone_in_rev-vdW-DF2": {"copies_by_their_bonds": {"I to 1 Si": 6}}, "search": "The learned potential PET-MAD began 32 scans, tried tops in 96 further arrangements of the spectators, and refined the lowest. DFT tried 3 of its lowest paths, and a lower one may exist. Moves between sites, of the spectators too, are taken to be faster than the step.", "known_errors": ["Against 15 barriers of small molecules on Ru, Rh, Ir and NiAl, derived from measurements (three are those of functionals that match molecular beams, one of them RPBE), the mean absolute error was 0.41 eV (46% of the mean size) in rev-vdW-DF2, 0.50 (55%) in r²SCAN+rVV10, 0.35 (39%) in optB88-vdW and 0.16 (18%) in RPBE. On average rev-vdW-DF2 put the 7 from the gas 0.56 eV (77%) too low, the 5 splittings on the surface 0.29 eV (31%) too low and the 3 recombinations 0.28 eV (22%) too high. In rev-vdW-DF2, 29 differences between them of over 0.2 eV (0.87 on average) were 58% off, and 86% had the right sign. So rev-vdW-DF2 missed our pass mark (0.2 eV and 25%, with differences under 50% off and 85% right in sign). RPBE met it. Trends between faces are barely tested. No measured case had a halogen, a precursor or a large ligand, or was on Mo or a silicide.", "In all 26 whole reactions that were checked against tabulated enthalpies (of metal halides, carbonyls and RuO₄), all four methods put the way from the gaseous precursor to the film too far uphill, by a mean 1.6 to 1.9 eV a molecule (47% to 57% of the mean size). Their spread doesn't show this error, and how it's shared among the steps is unknown.", "That check is of clean faces. Among spectators only two values were checked, water's binding among O on Ru and CO's barrier to burning among O on Rh (with 0.44 of a layer, against the measured 0.5), and the mean absolute error was 0.18 eV (20% of the mean size) in rev-vdW-DF2, 0.33 (37%) in r²SCAN+rVV10, 0.18 (21%) in optB88-vdW and 0.27 (30%) in RPBE. These are too few for a pass.", "A lower arrangement may exist. A fragment that is no step's reactant has seldom had such a start.", "Of 161 random states and tops on covered faces, a search twice as long from another seed found one lower by over 0.1 eV for 29 (18%), by 1.12 eV at most, and only a higher one for 25. It found one for 1 of the 2 that had none.", "In 14 random cases with no spin in the narrower cells, VASP's r²SCAN+rVV10 gave the saddles' heights over their two ends within 0.008 eV of this program's on average (1.0% of their mean size), and 0.04 eV at worst."], "outcome": "The top is a saddle that was converged on DFT's forces, with a negative curvature along its mode. DFT relaxations from its two sides gave the structures before and after it. Those could stop at 0.05 eV/Å, so either may be a shelf and no true minimum. It's the highest point of a path of several stages, not all of which DFT followed. The reactants are still whole on both sides of this saddle, so it only changes how they're bound. A further search went on from there towards the products, and its top lies 0.32 eV lower in rev-vdW-DF2, though that is no converged saddle.", "top_above_the_reactants_eV": {"covered": {"rev-vdW-DF2": 0.99, "r²SCAN+rVV10": 0.92, "optB88-vdW": 0.97, "RPBE": 1.67, "range": "0.75 eV, 66% of their mean size (0.07 eV without RPBE)"}, "clean": {"rev-vdW-DF2": 0.43, "r²SCAN+rVV10": 0.59, "optB88-vdW": 0.4, "RPBE": 0.46}}, "top_above_the_free_molecule_eV": {"covered": {"rev-vdW-DF2": -0.02, "r²SCAN+rVV10": -0.22, "optB88-vdW": -0.22, "RPBE": 2.07, "range": "2.29 eV, 362% of their mean size (0.20 eV without RPBE)", "signs": "differ, but only by RPBE's"}, "clean": {"rev-vdW-DF2": -1.28, "r²SCAN+rVV10": -1.35, "optB88-vdW": -1.44, "RPBE": 0.01}}, "rise_of_the_top_from_the_clean_face_eV": {"rev-vdW-DF2": 1.26, "r²SCAN+rVV10": 1.14, "optB88-vdW": 1.22, "RPBE": 2.06, "range": "0.92 eV, 65% of their mean size (0.12 eV without RPBE)", "signs": "agree"}, "rates": {"about": "By transition-state theory, at kT/h over the highest in free energy of the top and the two sides, with no tunnelling, diffusion or count of equivalent paths. Where two fragments meet, a constant is per site, and is to be multiplied by both coverages. The adsorbate's atoms vibrate harmonically on a rigid slab, with imaginary modes and those under 50 cm⁻¹ raised to that, which understates the entropy of what is loosely bound. They leave out the layer's own vibrations and the entropy of its arrangements. The products apart have no energy here, so no rise to them is counted.", "°C": [200, 300, 400], "forward": {"rev-vdW-DF2_zero_point_change_to_the_top_eV": -0.05, "rev-vdW-DF2_prefactor_over_the_top_at_300_°C_per_s": "4.9e+12", "log10_rate_constant_per_s": {"rev-vdW-DF2": [2.6, 4.4, 5.7], "r²SCAN+rVV10": [3.4, 5.0, 6.2], "optB88-vdW": [2.9, 4.7, 5.9], "RPBE": [-4.6, -1.5, 0.6], "range": [8.0, 6.5, 5.6], "range_without_RPBE": [0.8, 0.6, 0.5]}}, "from_the_gas": {"about": "Of an ideal gas that is trapped at every collision, and then either leaves or takes this step, on 15 sites a nm². It assumes a free way to where the path begins, which may be a ready hole in the layer, so the real chance may be orders of magnitude lower.", "collisions_per_site_and_s_at_10_Pa": [6300.0, 5700.0, 5300.0], "log10_chance_per_collision_if_the_way_in_is_free": {"rev-vdW-DF2": [-5.8, -5.7, -5.6], "r²SCAN+rVV10": [-3.7, -4.0, -4.1], "optB88-vdW": [-3.7, -3.9, -4.1], "RPBE": [-28.1, -24.1, -21.3], "range": [24.4, 20.2, 17.2], "range_without_RPBE": [2.1, 1.8, 1.5]}}}, "in_rev-vdW-DF2": {"apart": {"Ni(CH2CHCH2)(Cp)*": "C to 1 Si; Ni to a spectator's I"}, "along_the_path": {"before": {"eV_against_the_top_on_the_structures_mesh": -0.81, "parting_Ni1–C18_Å": 2.11, "bonded": "C to 1 Si; Ni to a spectator's I"}, "top": {"eV_against_the_top_on_the_structures_mesh": 0.0, "parting_Ni1–C18_Å": 2.0, "bonded": "Ni to 1 Si; C to 1 Si; Ni to a spectator's I"}, "after": {"eV_against_the_top_on_the_structures_mesh": -0.31, "parting_Ni1–C18_Å": 2.54, "bonded": "Ni to 1 Si; C to 1 Si; Ni to a spectator's I"}}, "at_the_top": {"bonds_to_the_slab_Å": {"Ni1–Si(s)": [2.81], "C2–Si(s)": [1.89]}, "own_bonds_Å": {"Ni1–C5": 2.1, "C2–C5": 1.48, "Ni1–C7": 2.12, "C5–C7": 1.38, "Ni1–C10": 2.12, "C10–C12": 1.43, "C12–C14": 1.41, "C14–C16": 1.41, "Ni1–C18": 2.0, "C10–C18": 1.44, "C16–C18": 1.43}, "bader_charge_e": -0.41, "bader_charges_e": {"Ni1": 0.45, "C2": -0.68, "C5": -0.08, "C7": -0.12, "C10": -0.12, "C12": -0.04, "C14": -0.04, "C16": -0.08, "C18": -0.15}, "work_function_eV": {"the_layer_alone": 5.11, "with_it": 4.49}, "moment_of_the_cell_μB": 0.78, "wavenumbers_cm-1": "67i 59 63 75 90 118 137 173 186 201 260 289 345 362 398 542 583 594 673 702 724 771 779 791 805 834 877 899 913 958 990 999 1025 1041 1057 1107 1132 1189 1231 1232 1270 1308 1330 1388 1396 1418 1503 2883 2965 3041 3048 3106 3116 3128 3136 3143 3144", "to_the_nearest_spectators_Å": ["Ni1–I(l) 2.61", "H4–I(l) 2.55", "H3–I(l) 2.83"], "structure_Å": "Ni1 0.00 0.00 2.71; C2 -2.89 0.18 1.74; H3 -3.07 -0.87 2.01; H4 -3.85 0.70 1.89; C5 -1.93 0.81 2.68; H6 -1.72 1.88 2.53; C7 -1.73 0.24 3.93; H8 -2.20 -0.72 4.16; H9 -1.37 0.82 4.77; C10 1.03 1.84 2.94; H11 0.85 2.55 2.14; C12 0.71 2.06 4.32; H13 0.09 2.87 4.70; C14 1.24 0.99 5.07; H15 1.11 0.84 6.14; C16 1.91 0.11 4.19; H17 2.44 -0.80 4.47; C18 1.87 0.67 2.87; H19 2.59 0.44 2.09; Si(s) 1.03 0.20 0.10; Si(s) -2.68 0.25 -0.13; I(l) -0.55 -2.54 2.50; I(l) -6.29 0.28 2.51; I(l) -4.54 -3.24 2.47"}}, "notes": ["Ni(CH2CHCH2)(Cp)* is bound differently on the clean face (Ni to 1 Si; C to 1 Si), so the two faces' values are of unlike states.", "On the clean face, the reactants are still whole on both sides of the saddle, so it only changes how they're bound.", "The two faces' tops are bound in unlike ways, so their difference includes a change of path.", "In RPBE the reactant lies above the free molecule at this structure, so barriers and rates from that state mean little there."], "doubts": ["The barrier to getting through the layer from the gas has no estimate here, and may be what limits this step."], "run_times": ["a search for a fragment's layers with the learned potential PET-MAD (119 atoms): 1,634 s on 16 vCPUs (AMD EPYC).", "anneals by molecular dynamics, and relaxations with a learned potential, and not DFT (114 atoms): 97 s on one shared H100.", "relaxations with a learned potential, and not DFT (114 atoms): 1 s on one shared H100.", "rev-vdW-DF2 relaxation of a slab in our DFT code, 4 runs (114 atoms): 87 to 103 s each on 16 vCPUs (AMD EPYC).", "rev-vdW-DF2 single point on a slab in our DFT code, with a search for lower electronic states, 3 runs (114 atoms): 45 to 648 s each on 16 vCPUs (AMD EPYC).", "a search for a fragment's poses with the learned potential PET-MAD (127 atoms): 819 s on 16 vCPUs (AMD EPYC).", "a search for a step's saddles with the learned potential PET-MAD, 3 runs (127 to 133 atoms): 2,595 to 6,158 s each on 16 vCPUs (AMD EPYC, Intel Xeon).", "a search for a fragment's poses among spectators with the learned potential PET-MAD (133 atoms): 1,433 s on 16 vCPUs (AMD EPYC).", "rev-vdW-DF2 search for a saddle and its ends in our DFT code, with the learned potential PET-MAD choosing the steps, 2 runs (133 atoms): 4,011 to 11,586 s each on 16 vCPUs (Intel Xeon).", "r²SCAN+rVV10 single point on a slab in our DFT code, with a search for lower electronic states (114 atoms): 331 s on 16 vCPUs (AMD EPYC).", "optB88-vdW single point on a slab in our DFT code, with a search for lower electronic states (114 atoms): 81 s on 16 vCPUs (AMD EPYC).", "RPBE single point on a slab in our DFT code, with a search for lower electronic states (114 atoms): 66 s on 16 vCPUs (AMD EPYC).", "rev-vdW-DF2 single point on a slab in our DFT code, with a search for lower electronic states (133 atoms): 836 s on 32 vCPUs (Intel Xeon).", "r²SCAN+rVV10 single point on a slab in our DFT code, with a search for lower electronic states (133 atoms): 375 s on 32 vCPUs (Intel Xeon).", "optB88-vdW single point on a slab in our DFT code, with a search for lower electronic states (133 atoms): 774 s on 32 vCPUs (Intel Xeon).", "RPBE single point on a slab in our DFT code, with a search for lower electronic states (133 atoms): 173 s on 32 vCPUs (AMD EPYC).", "rev-vdW-DF2 force constants of an adsorbate by finite differences in our DFT code, 4 runs (133 atoms): 1,512 to 2,504 s each on 16 vCPUs (Intel Xeon)."]}